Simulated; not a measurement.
{"formula": "TlPt2S3", "space_group": "R-3m", "property": "band gap", "method": {"name": "HSE06, without phonons or spin–orbit coupling, but for the values that name the coupling", "program": "dft", "known_error": "In our tests on nine compounds of Pd, Pt or Ir without moments, none an oxide, fluoride or chloride, HSE06 missed the measured gap by 0.3 eV on average, either way."}, "notes": ["The change that spin–orbit coupling makes to the gap is from HSE06 made self-consistent with it.", "Coordinates of k are in the reciprocal axes of the conventional cell."], "values": {"band_gap_eV": 1.53, "gap_type": "direct", "valence_top_at": "zone-boundary point k = (0, 0, 1.5)", "conduction_bottom_at": "zone-boundary point k = (0, 0, 1.5)", "least_direct_gap_eV": 1.53, "band_gap_with_spin_orbit_eV": 1.2, "least_direct_gap_with_spin_orbit_eV": 1.2}, "structure": {"cell": {"a": 7.066, "c": 18.163}, "sites": [["Tl", "6c", 0, 0, 0.2083], ["Pt", "3a", 0, 0, 0], ["Pt", "9e", 0.5, 0, 0], ["S", "18h", 0.1635, 0.8365, 0.601]], "relaxed_in": "r²SCAN+rVV10", "starting_structure": "a calculated one from the Alexandria database"}, "ground_state": {"method": "r²SCAN+rVV10", "program": "dft", "energy_above_hull_meV_per_atom": 6, "band_gap_eV": 1.23, "band_gap_with_spin_orbit_eV": 0.95, "magnetic_order": "none"}, "notes_on_the_results": {"notes": ["The remaining notes are on the crystal's structure and ground state.", "The crystal lies 6 meV per atom above another structure of this formula, one from the Materials Project in space group P-3m1."]}, "run_times": {"this_property": ["HSE06 single point with band energies, 2 runs (12 atoms, bands at 1 k-point): 13 s (16 k-points) and 34 s (4×4×4 k-mesh) on 16 vCPUs (Intel Xeon).", "HSE06+SOC single point with band energies (12 atoms, 16 k-points, bands at 1 k-point): 82 s on 16 vCPUs (Intel Xeon).", "Together these used 34 vCPU-minutes."]}}